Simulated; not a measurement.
{"fragment": "cyclo[CCHCHCHCH]", "formula": "C5H4", "face": "Ni(111)", "about": "Part of a network of reactions for the thermal atomic layer deposition of Ni on itself. The slab was cut from the crystal at rev-vdW-DF2's lattice (a = 3.497 Å), and is 6.1 Å thick, with its lowest 50% of atoms held. It's a magnet in rev-vdW-DF2, with up to 0.7 μB on an atom, and the learned potentials that proposed its structures take no spin. In rev-vdW-DF2's tests of this slab with Cl, CO and an adatom, a finer k-mesh than the energies' moved an energy of adsorption by up to 0.01 eV (0.8%), a wider cell (where the site was the same) by 0.007 eV (0.4%), and more held layers by 0.01 eV (0.6%), where the percentages are of those energies' mean size. r²SCAN+rVV10 makes the clean slab a stronger magnet than rev-vdW-DF2 does (0.81 μB an atom against 0.65), and can stand apart on it: counted from CH₄ and H₂, it puts a C atom 0.48 eV higher, against at most 0.13 on the pure metals without spin.", "method": "Plane-wave PAW DFT. rev-vdW-DF2 made the structures and vibrations, from starts that learned potentials proposed, and r²SCAN+rVV10, optB88-vdW and RPBE are single points on those structures. optB88-vdW is close kin to rev-vdW-DF2, so their agreement shows little, and RPBE has no dispersion, so it binds large fragments too weakly. A star marks what is adsorbed. Each fragment is alone in its cell on a clean face, where a film that grows is crowded and rough. Energies are electronic, with no zero-point energy unless they say so. The slab is Ni64, with its lowest 32 atoms held, in a cell of 0.85 nm² by 22.5 Å, with a dipole correction. Its k-mesh is 2×2 shifted for structures and 3×3 shifted for energies, which are extrapolated from a Gaussian smearing of 0.2 eV. Each energy had a search for lower electronic states. rev-vdW-DF2's also tested for a magnet, and the other methods have spin only where it found one. Free molecules and solids were relaxed in rev-vdW-DF2 too, in cells and meshes of their own, and each method has one cutoff for them and the slab. Atoms count as bonded within 1.22 times the sum of their covalent radii plus 0.1 Å, and hollows of different stacking aren't told apart. Wavenumbers are with the slab held still, so by the reduced mass the stretch of a bond to one of its atoms is too low, by up to about half where that atom is much the lighter.", "search": "The learned potential PET-MAD relaxed 112 starts, which were made by docking it at random sites. It then tried 96 changes to the lowest. Another learned potential relaxed 144 more starts. DFT relaxed 3 of the proposed structures.", "known_errors": ["Against 9 binding energies of H, O and small molecules on Ru, Rh and Ir, derived from measurements, the mean absolute error was 0.33 eV (29% of the mean size) in rev-vdW-DF2, 0.49 (43%) in r²SCAN+rVV10, 0.33 (29%) in optB88-vdW and 0.29 (25%) in RPBE. In rev-vdW-DF2, all of them were too strong. RPBE's error is mostly that of NH₃ and two alkanes, which it binds too weakly or not at all. In rev-vdW-DF2, 7 differences between them of over 0.2 eV (0.61 on average) were 25% off, and 100% had the right sign. So rev-vdW-DF2 missed our pass mark (0.2 eV and 25%, with differences under 50% off and 85% right in sign). Trends between faces are barely tested. No measured case had a halogen, a precursor or a large ligand, or was on Mo or a compound.", "A random 75 early fragments were searched again, about three times as hard and from another seed. In rev-vdW-DF2 that found a state over 0.1 eV lower (3% of a mean formation energy) in 6 of them, by at most 0.8 eV. The larger ones among them had had about 50 to 65 starts on PET-MAD, where later ones have 112."], "first_starts_that_became_something_else_on_PET-MAD": {"CCHCCHC* + 2 H*": 3, "cyclo[CCCHCHCH]* + H*": 3, "CHCHCHCC* + H*": 2}, "formation_energy_eV": {"reaction": "5 CH4(g) → cyclo[CCHCHCHCH]* + 8 H2(g)", "rev-vdW-DF2": 5.38, "r²SCAN+rVV10": 6.06, "optB88-vdW": 5.46, "RPBE": 7.23, "range": "1.85 eV, 31% of their mean size (0.68 eV without RPBE)", "signs": "agree"}, "in_rev-vdW-DF2": {"bonded": "C to 3 Ni; C to 1 Ni (×4)", "bonds_to_the_slab_Å": {"C1–Ni(s)": [1.92, 2.22, 2.23], "C2–Ni(s)": [1.96], "C4–Ni(s)": [2.17], "C6–Ni(s)": [2.16], "C8–Ni(s)": [1.96]}, "own_bonds_Å": {"C1–C2": 1.47, "C2–H3": 1.09, "C2–C4": 1.47, "C4–H5": 1.09, "C4–C6": 1.43, "C6–H7": 1.09, "C1–C8": 1.47, "C6–C8": 1.47, "C8–H9": 1.09}, "bader_charge_e": -0.49, "bader_charges_e": {"C1": -0.27, "C2": -0.13, "H3": 0.06, "C4": -0.12, "H5": 0.07, "C6": -0.12, "H7": 0.07, "C8": -0.13, "H9": 0.06}, "work_function_eV": {"clean": 5.33, "with_it": 4.58}, "d_band_centre_of_the_bonded_atoms_when_clean_eV": -1.46, "moment_of_the_cell_μB": {"clean": 41.45, "with_it": 40.34}, "largest_move_of_a_slab_atom_Å": 0.26, "wavenumbers_cm-1": "78 135 145 241 343 373 582 590 697 738 759 760 772 848 940 942 990 1027 1072 1207 1217 1291 1342 3055 3055 3092 3104", "poses_and_their_eV_above_it_on_the_structures_mesh": [["C to 3 Ni; C to 1 Ni (×4)", 0.0], ["C to 3 Ni; C to 1 Ni (×4)", 0.02]], "structure_Å": "C1 0.00 0.00 1.60; C2 -0.13 1.43 1.92; H3 0.68 2.05 2.32; C4 -1.54 1.73 2.17; H5 -1.89 2.65 2.64; C6 -2.26 0.50 2.18; H7 -3.24 0.36 2.65; C8 -1.31 -0.59 1.92; H9 -1.45 -1.59 2.33; Ni(s) -1.32 -0.72 -0.04; Ni(s) 1.16 -0.68 0.24; Ni(s) -0.04 1.49 -0.04; Ni(s) -2.53 1.46 0.26"}, "run_times": ["a search for a fragment's poses with the learned potential PET-MAD (73 atoms): 522 s on 16 vCPUs (Intel Xeon).", "relaxations with a learned potential, and not DFT (73 atoms): 22 s on one shared H100.", "rev-vdW-DF2 relaxation of a slab, 4 runs (64 to 73 atoms): 78 to 445 s each on 16 vCPUs (AMD EPYC, Intel Xeon).", "rev-vdW-DF2 single point on a slab, with a search for lower electronic states, 3 runs (64 to 73 atoms): 145 to 635 s each on 16 vCPUs (AMD EPYC, Intel Xeon).", "r²SCAN+rVV10 single point on a slab, with a search for lower electronic states, 2 runs (64 to 73 atoms): 511 to 550 s each on 16 vCPUs (AMD EPYC, Intel Xeon).", "optB88-vdW single point on a slab, with a search for lower electronic states, 2 runs (64 to 73 atoms): 158 to 226 s each on 16 vCPUs (AMD EPYC, Intel Xeon).", "RPBE single point on a slab, with a search for lower electronic states, 2 runs (64 to 73 atoms): 197 to 316 s each on 16 vCPUs (AMD EPYC, Intel Xeon).", "rev-vdW-DF2 force constants of an adsorbate by finite differences in the DFT code, 2 runs (73 atoms): 669 to 676 s each on 16 vCPUs (AMD EPYC, Intel Xeon)."]}